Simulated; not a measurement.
{"formula": "LaAg2F6", "space_group": "C2/m", "property": "surface energy and work function", "of": {"face": "(0 1 0)", "termination": "LaAg2F6, with LaAg2F6 at 2.14 Å beneath it as cut"}, "method": {"name": "r²SCAN on a slab", "program": "dft", "known_error": "In our r²SCAN tests on four faces of Fe and Ni, work functions were 0.25 to 1.0 eV too low, and Fe's mean surface energy matched measurement; other magnets' are untested."}, "notes": ["The slab was started in the crystal's magnetic order, and no other was tried at the face.", "The surface stress is rough: in our test on one face of a metal, it went from 0.8 to 1.9 N/m with the mesh and the thickness.", "The moments are sizes, for each element's outermost atoms, however deep those lie. Each is within a sphere whose radius is about 0.4 of its atom's shortest bond, so a change in that bond at the face changes the value by that alone.", "The cut breaks 5.5 Ag–F (2.25 Å) and 5.5 La–F (2.49 Å) bonds per nm², for the two new faces together.", "The slab is bare and stoichiometric. A learned potential (PET-OMat) chose its cut and starting positions, from which r²SCAN relaxed it. A reconstruction may have been missed, and no other thickness was tried.", "The remaining notes are on the crystal's structure and ground state.", "Without a U, r²SCAN can turn an insulating oxide or halide with moments into a metal.", "r²SCAN can give a metal moments that are too large, or that the real one lacks, and can choose the wrong order."], "caution": "Some of these results are doubtful; see the notes after them.", "values": {"surface_energy_J_per_m2": 0.36, "work_function_eV": 6.05, "tensile_surface_stress_averaged_over_directions_N_per_m": 0.3, "outer_atoms_move_out_from_slab_middle_A": {"Ag": 0.04, "La": -0.23, "F": {"least": -0.24, "greatest": 0.28}}, "moment_within_spheres_of_topmost_atoms_μB": {"Ag": 0.28}, "their_moment_within_spheres_in_the_crystal_μB": {"Ag": 0.32}}, "structure": {"cell": {"a": 11.763, "b": 4.274, "c": 7.569, "beta": 124.77}, "sites": [["Ag", "4i", 0.1852, 0, 0.6304], ["La", "2a", 0, 0, 0], ["F", "4i", 0.005, 0, 0.6961], ["F", "4i", 0.2439, 0, 0.3269], ["F", "4i", 0.3772, 0, 0.955]], "relaxed_in": "r²SCAN", "starting_structure": "a calculated one from the Alexandria database", "slab": {"atoms": 45, "thickness_A": 10.7, "surface_cell": {"a": 7.57, "b": 9.7, "gamma": 84.9}}}, "ground_state": {"method": "r²SCAN", "program": "dft", "energy_above_hull_meV_per_atom": 107, "magnetic_order": "ferromagnetic", "kind_of_order_is_decided_in_this_method": false}, "notes_on_the_results": {"notes": ["The slab has a gap of 0.12 eV, at whose middle the Fermi level is taken.", "The atoms of so soft a crystal can stay where the learned potential left them, with forces under the limit, so the outer atoms' moves are unsure.", "The remaining notes are on the crystal's structure and ground state.", "Started from a learned potential's guess instead, DFT relaxes the crystal into another form, with space group C2/m and 17.34 Å³ per atom, which is 11 meV per atom lower, and which the energy above the hull doesn't count.", "The magnetic order is undecided, since the lowest states are too close to rank with confidence."]}, "run_times": {"this_property": ["The learned potential PET-OMat, first guess at the structure, which DFT may not use (9 atoms): 9 s on 4 vCPUs (AMD EPYC).", "The learned potential PET-OMat, screening and relaxations of candidate slabs, 3 runs (at most 96 atoms): from 56 s (1 face) to 3.4 min (14 faces) on 16 vCPUs, summing to 6.4 min.", "r²SCAN relaxation in a fixed cell, 3 runs (spin-polarised, cell with vacuum): from 30 s (18 atoms, 81 k-points, 6 steps) to 4.1 min (45 atoms, 20 k-points, 12 steps) on 16 vCPUs, summing to 5.7 min.", "r²SCAN single point, 6 runs (spin-polarised): from 42 s (18 atoms, 169 k-points, cell with vacuum) to 3.8 min (45 atoms, 48 k-points, cell with vacuum) on 16 vCPUs, summing to 9.9 min.", "r²SCAN single point with band energies (45 atoms, 48 k-points, bands at 17 k-points, spin-polarised, cell with vacuum): 2.8 min on 16 vCPUs (Intel Xeon).", "Together these used 6.6 vCPU-hours.", "These runs were for 3 cuts of its faces together."]}}